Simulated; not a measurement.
{"formula": "Ca4HgSn2", "space_group": "R-3m", "property": "Bader charges", "method": {"name": "r²SCAN, with Bader's analysis of the density", "program": "our DFT code", "known_error": "In our tests on over 100 crystals, our DFT code's and VASP's mean charges of an element differed by 0.01 e in the median, and by about 0.3 e at most, in perchlorates, where our DFT code's match a calculation with all the electrons."}, "notes": ["A Bader charge is not an oxidation state: in a salt it's usually smaller, and in an alloy it also counts how the atoms share the space.", "Our own script averages the atoms' charges, and gives any maximum of the density on a bond between two like atoms of a non-metal or metalloid to those atoms.", "Electrons between the atoms, as in an electride, count as an atom's unless the density has a maximum there.", "The values leave out spin–orbit coupling."], "caution": "The crystal's structure or ground state is in some doubt; see the notes after the results.", "values": {"mean_charges_e": {"Ca": 1.35, "Hg": -0.92, "Sn": -2.25}, "mean_basin_volumes_Å3": {"Ca": 16.7, "Hg": 35.1, "Sn": 58.7}}, "structure": {"cell": {"a": 5.375, "c": 26.299}, "sites": [["Ca", "6c", 0, 0, 0.1245], ["Ca", "6c", 0, 0, 0.3748], ["Hg", "3a", 0, 0, 0], ["Sn", "6c", 0, 0, 0.2481]], "relaxed_in": "r²SCAN", "starting_structure": "a calculated one from the Alexandria database"}, "ground_state": {"method": "r²SCAN", "program": "our DFT code", "energy_above_hull_meV_per_atom": 8, "magnetic_order": "none"}, "notes_on_the_results": {"notes": ["The remaining notes are on the crystal's structure and ground state.", "The ground state's bands, in r²SCAN, touch or overlap only slightly, and that functional can close a real gap."]}, "run_times": {"this_property": ["Our DFT code, r²SCAN single point with Bader charges (7 atoms, 500 k-points): 25 s on 4 vCPUs (Intel Xeon)."]}}